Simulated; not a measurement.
{"formula": "Co3(PO4)2", "space_group": "P2_1/c", "property": "pair of antisites", "of": {"defect": "O and P on each other's sites", "ends_as": "another defect, in which an exchanged atom lies far from the site that it was given", "charge": 0}, "method": {"name": "r²SCAN+U (U = 2.3 eV on Co) supercell, relaxed in a fixed cell", "program": "dft", "known_error": "It wasn't checked against measurement; in our tests larger cells changed it by up to 0.52 eV, and may change it by more where the two atoms aren't neighbours or leave their sites."}, "notes": ["Two nearby atoms of unlike elements, from among O and P, were exchanged in an antiferromagnetic supercell of 104 atoms that repeats every 10.1 Å, and all atoms were relaxed in the fixed cell.", "Only the neutral defect was calculated, though in a crystal with a gap a charged one may cost less.", "An element's sites are numbered in the order in which the structure lists them.", "The remaining notes are on the crystal's structure and ground state.", "In our tests on oxides, the gap in r²SCAN with a U missed measured ones by 0.5 eV on average, and was about as often too wide as too narrow.", "r²SCAN+U can choose the wrong magnetic order, or give one to a crystal that really has none."], "caution": "Some of these results are doubtful; see the notes after them.", "values": {"energy_to_exchange_two_nearby_atoms_eV": 9.23}, "structure": {"cell": {"a": 5.064, "b": 8.371, "c": 8.798, "beta": 120.79}, "sites": [["Co", "2a", 0, 0, 0], ["Co", "4e", 0.0195, 0.1395, 0.6147], ["P", "4e", 0.3425, 0.6944, 0.3027], ["O", "4e", 0.1955, 0.6371, 0.7441], ["O", "4e", 0.1889, 0.5795, 0.1431], ["O", "4e", 0.2767, 0.6432, 0.4472], ["O", "4e", 0.3102, 0.1951, 0.1267]], "relaxed_in": "r²SCAN+U (U = 2.3 eV on Co)", "starting_structure": "a measured one from the Crystallography Open Database"}, "ground_state": {"method": "r²SCAN+U", "program": "dft", "energy_above_hull_meV_per_atom": 0, "magnetic_order": "antiferromagnetic"}, "notes_on_the_results": {"notes": ["The cheapest pair that stays exchanged is O3–P (1.53 Å), whose exchange takes 9.23 eV.", "The exchanged O ends 1.3 Å from the site that it was given, so the energy is that of what the swap turns into, and not of a plain pair of antisites. The distances that shorten by 0.4 Å or more, to under 3.6 Å, are 1 Co–O from 2.18 to 1.72 Å, 1 O–P from 2.53 to 1.55 Å, 1 Co–P from 3.46 to 3.05 Å, 2 Co–O from 3.27 to 2.78 Å, 1 Co–P from 4.37 to 3.50 Å, 1 Co–O from 4.47 to 3.19 Å and 10 more, which may include new bonds. In all, 1 O and 1 P move by 0.7 to 1.3 Å.", "It has a net moment of 2.00 μB. The crystal's gap in r²SCAN+U is 3.61 eV, and the swap leaves 1.0 electrons in it, about 1.0 eV above the valence band, and 2.0 empty states in it, about 2.0 eV above the valence band, and 1.0 empty states in it, about 2.8 eV above the valence band. Further empty levels lie down to about 0.3 eV under the conduction band, and further filled levels lie up to about 0.2 eV above the valence band.", "With a U, electrons can settle in several states. Those beside the swap weren't fully searched, and no start moved an electron between atoms, so a lower state may have been missed.", "A learned potential (PET-OMat) gave DFT its first guesses, and found no other low minimum by pushing the atoms around this pair, leaving aside any in which it goes back. Also relaxed: O1–P (3.79 Å), 3.47 eV higher; O4–P (1.54 Å), 4.98 eV higher; O2–P (3.94 Å), 6.30 eV higher; O4–P (3.66 Å), 8.75 eV higher. O1–P (1.55 Å) and O2–P (1.54 Å) don't count, since on relaxing one of the two atoms goes back to its own site. But the exchange of O1–P (1.55 Å) then leaves another defect, with an atom of O 1.2 Å from the nearest O site. That takes only about 6.5 eV, on the relaxation's k-points and with no further check, so the crystal may disorder more easily than its swap suggests. Further pairs were relaxed only with that potential, which puts O2–P (4.22 Å), O2–P (4.13 Å), O2–P (4.38 Å) and 4 more higher, though it can misrank them. The relaxation kept any symmetry that the pair has, which may be all that stops its atoms from going back."]}, "run_times": {"this_property": ["The learned potential PET-OMat, relaxations of a supercell with an antisite pair, 2 runs (104 atoms): 3.6 min (4 defect positions) and 5.3 min (10 defect positions) on 16 vCPUs.", "r²SCAN+U relaxation in a fixed cell, 9 runs (104 atoms, 9 k-points, spin-polarised): from 3.0 min (6 steps) to 65 min (37 steps) on 16 vCPUs, summing to 5.0 h.", "r²SCAN+U single point, 4 runs (spin-polarised): from 18 s (52 atoms, 18 k-points) to 4.2 min (104 atoms, 18 k-points) on 16 vCPUs, summing to 6.8 min.", "Together these used 83 vCPU-hours.", "Its runs, timed or not, include those on the perfect crystal."]}}